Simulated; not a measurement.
{"material": "amorphous Ta₅₆Ti₃₆Nb₈ oxide", "family": "optical oxide films and glasses", "design": {"base": "Ta", "second": "Nb", "second_percent": 8, "third": "Ti", "third_percent": 36, "fourth": null, "fourth_percent": 0}, "nominal_atomic_percent": {"Nb": 2.41, "O": 69.88, "Ta": 16.87, "Ti": 10.84}, "method": "The learned potential PET-MAD-S 1.6 cooled 6 melts of about 102 atoms (starting temperature 4000 to 4400 K) at 89 to 96 K/ps, with its pressure corrected to DFT's, to 45% of their starting temperature, and then to 300 K in a few ps. r²SCAN+rVV10 then relaxed each glass's atoms and volume at 0 K. Springs kept the hot anions from pairing. So fast a quench leaves more disorder than a real glass has, and the composition may really crystallise or unmix. VASP then calculated the cells in r²SCAN+rVV10 at one k-point, without spin. A cell counts as relaxed if no force is over 0.15 eV/Å. A learned potential proposes how the ions follow a strain or a field, and directions in which it slides are pinned. That can leave one cell's modulus a fifth too high. The moduli are Voigt's averages, an upper bound. Neighbours are counted within 1.32 times the cation's usual distance to its three nearest anions, and their means are over the cations. The mean bond length averages each kind of bond's median. The formation energy is from the elements' crystals and molecules, whose runs had their own cutoff and k-meshes, with no correction. The electrons' responses are plain r²SCAN's. The spectrum is of independent electrons on a finer mesh, with the empty bands raised by HSE06's shift. Tauc's line is fitted where α is 30,000 to 200,000 per cm, and no gap is given where it ends well below the cells' lowest transitions. The index is at 633 nm, from ε∞ in a finite field, with that spectrum's dispersion.", "check_against_measurements": {"summary": "Against measurements on dense films and bulk glasses of oxides and oxynitrides, this method's mean error, and its root-mean-square error in a change, were: density 1% low and 5% (45 cases); Young's modulus 18% low and 21% (29 cases); index 1% high and 3% (34 cases); dielectric constant κ 3% low and 37% (76 cases); Tauc gap 13% low and 23% (31 cases, and 1 with no value). Over amorphous materials of all sorts, they were 1% high and 2% for 50 bond lengths, and 1% high and 13% for 53 coordination numbers. No formation energy or thermal conductivity was compared.", "properties": {"density": {"bar": "met", "least_change_taken_as_resolved": "12%"}, "Young's modulus": {"bar": "missed, with an error in a change of 21% (23% among films), against a bar of 11% and 64% for predicting no change", "least_change_taken_as_resolved": "26%"}, "refractive index": {"bar": "missed, with an error in a change of 4.1% among films, against a bar of 3.5% and 19% for predicting no change", "least_change_taken_as_resolved": "7%"}, "dielectric constant κ": {"bar": "missed, with an error in a change of 37% (45% among films), against a bar of 15% and 90% for predicting no change", "least_change_taken_as_resolved": "57%"}, "Tauc gap": {"bar": "missed, with an error in a change of 23%, against a bar of 9% and 39% for predicting no change", "least_change_taken_as_resolved": "26%"}, "mean bond length": {"bar": "missed, with an error in a change of 2.7% among films, against a bar of 2% and 22% for predicting no change", "least_change_taken_as_resolved": "4%"}, "mean coordination number": {"bar": "missed, with an error in a change of 13% (15% among films), against a bar of 10% and 69% for predicting no change", "least_change_taken_as_resolved": "17%"}}}, "density_g_per_cm3": {"mean": 6.203, "standard_error": 0.034, "cells": 6}, "youngs_modulus_gpa": {"mean": 89.148, "standard_error": 2.386, "cells": 6}, "refractive_index": {"mean": 2.211, "standard_error": 0.014, "cells": 4}, "static_dielectric_constant": {"mean": 22.57, "standard_error": 2.087, "cells": 4}, "tauc_gap_ev": {"mean": 4.267, "standard_error": 0.088, "cells": 4}, "mean_coordination": {"mean": 5.565, "standard_error": 0.048, "cells": 6}, "mean_bond_length_angstrom": {"mean": 1.943, "standard_error": 0.003, "cells": 6}, "formation_energy_ev_per_atom": {"mean": -3.082, "standard_error": 0.008, "cells": 6}, "reuss_lower_bound_on_youngs_modulus_gpa": 76.397, "neighbours": {"Nb": {"O": {"number": 5.4, "median_distance_angstrom": 1.952}}, "O": {"Nb": {"number": 0.19, "median_distance_angstrom": 1.952}, "Ta": {"number": 1.379, "median_distance_angstrom": 1.963}, "Ti": {"number": 0.829, "median_distance_angstrom": 1.908}}, "Ta": {"O": {"number": 5.718, "median_distance_angstrom": 1.963}}, "Ti": {"O": {"number": 5.364, "median_distance_angstrom": 1.908}}}, "spectrum": {"note": "Near and below the gap it includes the defect states that so fast a quench leaves.", "photon_energy_ev": [3.3, 3.8, 4.3, 4.8, 5.3, 5.8, 6.3, 6.8, 7.3], "epsilon_2": [0.0, 0.0, 0.071, 0.909, 3.182, 5.067, 5.854, 6.006, 5.715]}, "notes_on_the_results": {"remarks": ["HSE06's highest filled and lowest empty levels at Γ, which may be a defect's, lie 4.42, 4.39, 4.24, 3.92 eV apart in the cells. It puts the six levels on each side of the gap 1.16 eV further apart, on average, than r²SCAN does.", "Tauc's line is fitted to the cells' mean r²SCAN spectrum of independent electrons, raised by that much, where α is 30,000 to 200,000 cm⁻¹. α first reaches 10,000 cm⁻¹ at 4.40 eV and 100,000 cm⁻¹ at 4.90 eV.", "The cells' own indices are 2.198, 2.187, 2.208, 2.251, and those cells' mean density is 6.234 g/cm³."]}, "run_times": ["melt and quench on the learned potential PET-MAD-S 1.6 (with VASP's single points, to correct its pressure), 6 runs (96 to 103 atoms): 3,546 to 10,393 s each on 4 vCPUs (AMD EPYC, Intel Xeon).", "r²SCAN+rVV10 relaxation in VASP, 6 runs (96 to 103 atoms): 399 to 3,078 s each on 16 vCPUs (AMD EPYC, Intel Xeon).", "r²SCAN response to a field in VASP, 4 runs (96 to 103 atoms): 2,016 to 2,993 s each on 16 vCPUs (AMD EPYC).", "r²SCAN+rVV10 force constants in VASP, 4 runs (96 to 103 atoms): 631 to 1,153 s each on 16 vCPUs (AMD EPYC).", "r²SCAN+rVV10 elastic constants in VASP, 6 runs (96 to 103 atoms): 1,000 to 1,736 s each on 16 vCPUs (AMD EPYC, Intel Xeon).", "HSE06 levels in VASP, 4 runs (96 to 103 atoms): 230 to 369 s each on 16 vCPUs (AMD EPYC, Intel Xeon).", "r²SCAN optical spectrum in VASP, 4 runs (96 to 103 atoms): 664 to 1,713 s each on 16 vCPUs (AMD EPYC, Intel Xeon).", "r²SCAN response to a field in VASP (again, by damped steps, as the Born charges had missed their sum rule) (103 atoms): 5,090 s on 16 vCPUs (AMD EPYC)."]}